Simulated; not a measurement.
{"material": "amorphous Ho₀.₉Ge₀.₁O₁.₅₅ on monolayer WSe₂", "family": "amorphous insulators on monolayer channels", "design": {"channel": "WSe2", "host": "Ho", "guest": "Ge", "share": 0.1, "nitrogen": 0}, "what": "one periodic stack of amorphous Ho₀.₉Ge₀.₁O₁.₅₅ and monolayer WSe₂, with two interfaces", "formula": "Ho42W12Ge5H8O77Se24", "method": "A stack is periodic, with one perfect trigonal prismatic sheet of 12 formula units between the two faces of a film of the insulator. The film was melted and quenched alone by the learned potential PET-MAD, with every mass set to 25 u, and four hydrogens on each face, which extra anions balance (two H₂O in an oxide). Restraints kept it within 21 Å, the anions apart, and each hydrogen on an anion near its face. That potential, with D3's dispersion, laid the sheet on the film and set the stack's height. Then r²SCAN+rVV10 relaxed its atoms for up to about eight steps at Γ, and r²SCAN at one other k-point lined up the sheet and the film's middle by the potentials at their atoms. The insulator's edges are medians over 6 cells of the glass alone, which PET-MAD quenched and r²SCAN relaxed. They are from PBE0 with 1/ε∞ of exact exchange, in one snapshot of PET-MAD's zero-point and 300 K vibrations. The sheet is cut from the 2H crystal, as r²SCAN+rVV10 relaxes that. Its edges are the free sheet's in HSE06, each moved as spin–orbit coupling moves r²SCAN's. The code is our DFT code, but for the crystal, the spin–orbit shifts and the glass's ε∞, which are VASP's.", "check_against_measurements": {"summary": "This method failed its check, against 20 barriers for holes by photoemission on MoS₂ and WS₂ of one or more layers. A change of insulator was 1.31 eV off (root mean square), where 0.5 was allowed and predicting no change gives 1.28. The values were 1.0 eV off, and the worst, one each of TiO₂ and ZnO, 2.5 eV. Three changes of channel on silica were 0.95 eV off, against 0.57. Six conduction edges by internal photoemission were from 0.4 eV too low to 1.4 eV too high. These figures are from before hydrogen was tethered to the anions in the melt. The channel's gap, which the barrier for electrons subtracts, is unchecked, as are the density, the permittivity and the bonds.", "properties": {}}, "known_limit": "Where our DFT code holds a lanthanide's 4f shell in the core, it uses pslibrary's PAW files with an added f projector. That projector was set by agreement with VASP, so a repeat in VASP isn't wholly independent.", "caveats": ["The barriers rest on the dipoles of the film's faces, which the potential and the assumed amount of hydrogen set, and the standard errors leave that out. The potential feels no long-range field, and nothing keeps a film unpolarised. So a stack's barriers are for the film's middle, between faces whose own can differ by 2 eV. An insulator that is grown on a sheet may meet it quite differently, and its screening of the sheet's gap isn't included.", "A stack has a gap if r²SCAN gives it over 0.3 eV at its one k-point. The others are averaged in, and the mean is unsound if they are the majority.", "The learned potential treated Ho as Y. DFT has Ho with its 4f shell in the core, so the edges leave out any 4f levels.", "By our own rule, a cell is partly crystallised if its cations' strongest Bragg peak is over half a perfect crystal's. Glassy ones have 0.15 to 0.4 of it, and some lie between.", "The hybrid's gaps of these glasses can miss those of real films by about 2 eV either way. Silica's is 9.9 eV against a measured 8.9 (Afanas'ev and Stesmans, 2000).", "The quick quench leaves defects in some films, such as molecules of water, or silicon with under four anions."], "this_stack": {"electron_barrier_ev": 2.304, "hole_barrier_ev": 1.505, "r2scan_gap_at_one_k_point_ev": 2.045}, "mean_of_all_stacks": {"electron_barrier_ev": 2.484, "hole_barrier_ev": 1.325, "percent_with_a_gap": 100.0}, "partly_crystallised": false, "strongest_bragg_peak_of_the_cations": 0.204, "closest_pair_across_without_hydrogen": {"atoms": "Se–O", "angstrom": 2.95}, "hydrogens_on_no_anion": 0, "quench_ps": 15.0, "structure_from_learned_potential": {"lattice_angstrom": [[11.424, 0.0, 0.0], [-5.712, 9.894, 0.0], [0.0, 0.0, 24.263]], "sites_fractional": [["W", 0.1358, 0.6463, 0.0654], ["Se", 0.8012, 0.3108, 0.9966], ["Se", 0.802, 0.314, 0.1343], ["W", 0.301, 0.9798, 0.0661], ["Se", 0.9696, 0.6481, 0.9973], ["Se", 0.9674, 0.6436, 0.1339], ["W", 0.1342, 0.146, 0.0664], ["Se", 0.8021, 0.8156, 0.999], ["Se", 0.7987, 0.8103, 0.1341], ["W", 0.2994, 0.4782, 0.0631], ["Se", 0.9675, 0.1438, 0.9982], ["Se", 0.9685, 0.1471, 0.1356], ["W", 0.4678, 0.8145, 0.0648], ["Se", 0.1324, 0.479, 0.9958], ["Se", 0.1362, 0.4791, 0.1328], ["W", 0.4683, 0.3132, 0.0641], ["Se", 0.1338, 0.9791, 0.9984], ["Se", 0.1351, 0.9802, 0.1352], ["W", 0.6328, 0.6445, 0.0645], ["Se", 0.2994, 0.3106, 0.9959], ["Se", 0.3029, 0.3151, 0.1333], ["W", 0.8011, 0.9813, 0.0674], ["Se", 0.4675, 0.6473, 0.9956], ["Se", 0.4639, 0.6446, 0.1303], ["W", 0.6342, 0.1465, 0.0661], ["Se", 0.3018, 0.8139, 0.9971], ["Se", 0.3018, 0.8129, 0.1343], ["W", 0.801, 0.4789, 0.0645], ["Se", 0.4672, 0.1443, 0.9967], ["Se", 0.4678, 0.148, 0.134], ["W", 0.9692, 0.8134, 0.0669], ["Se", 0.6357, 0.4803, 0.9951], ["Se", 0.6336, 0.4791, 0.1324], ["W", 0.9681, 0.3117, 0.0656], ["Se", 0.6368, 0.9818, 0.998], ["Se", 0.6327, 0.9792, 0.1349], ["O", 0.3677, 0.8086, 0.5296], ["Ge", 0.7894, 0.9871, 0.3191], ["Ho", 0.3865, 0.6462, 0.5797], ["Ho", 0.4352, 0.1611, 0.4311], ["O", 0.1218, 0.5275, 0.2692], ["Ho", 0.7599, 0.7182, 0.2725], ["O", 0.4813, 0.7892, 0.65], ["O", 0.632, 0.3724, 0.7827], ["O", 0.3789, 0.4186, 0.2904], ["O", 0.1655, 0.375, 0.776], ["Ho", 0.0934, 0.9806, 0.4901], ["O", 0.6589, 0.0757, 0.6933], ["O", 0.0236, 0.8075, 0.4282], ["Ho", 0.6834, 0.9815, 0.7647], ["O", 0.104, 0.7967, 0.5393], ["O", 0.2103, 0.4058, 0.3828], ["O", 0.3197, 0.0869, 0.5152], ["O", 0.5471, 0.3627, 0.5461], ["Ho", 0.5952, 0.6866, 0.6875], ["O", 0.9235, 0.992, 0.447], ["O", 0.3181, 0.2595, 0.7669], ["O", 0.6554, 0.0872, 0.8378], ["Ho", 0.3626, 0.2307, 0.3175], ["O", 0.9598, 0.2639, 0.4378], ["Ho", 0.0765, 0.1771, 0.39], ["O", 0.978, 0.571, 0.6571], ["Ho", 0.3195, 0.9376, 0.5762], ["O", 0.5389, 0.0933, 0.6016], ["O", 0.9608, 0.7215, 0.2823], ["Ho", 0.2268, 0.778, 0.4546], ["O", 0.4738, 0.4909, 0.8525], ["Ho", 0.6559, 0.4792, 0.6204], ["Ho", 0.8827, 0.8333, 0.7526], ["O", 0.7711, 0.9045, 0.6769], ["O", 0.5584, 0.666, 0.235], ["O", 0.8789, 0.8961, 0.3361], ["Ge", 0.4814, 0.3052, 0.7451], ["O", 0.3135, 0.9917, 0.2867], ["O", 0.1338, 0.1102, 0.3015], ["O", 0.2049, 0.8775, 0.8895], ["O", 0.8688, 0.732, 0.8814], ["Ho", 0.2793, 0.3933, 0.692], ["O", 0.4015, 0.5942, 0.7353], ["O", 0.3515, 0.0549, 0.8127], ["O", 0.1604, 0.2119, 0.4804], ["O", 0.2286, 0.2328, 0.6291], ["Ho", 0.8318, 0.282, 0.8562], ["O", 0.5372, 0.2094, 0.3443], ["O", 0.4486, 0.1525, 0.7069], ["Ge", 0.5862, 0.1638, 0.6687], ["O", 0.9013, 0.3449, 0.7699], ["O", 0.0719, 0.5655, 0.4521], ["Ho", 0.8094, 0.7799, 0.4136], ["O", 0.7335, 0.912, 0.256], ["Ho", 0.8434, 0.4929, 0.7268], ["O", 0.2085, 0.7783, 0.3607], ["O", 0.2, 0.1409, 0.8859], ["Ho", 0.6691, 0.2445, 0.5303], ["O", 0.7504, 0.5763, 0.4508], ["O", 0.7052, 0.3351, 0.6635], ["O", 0.8543, 0.4759, 0.8692], ["O", 0.4578, 0.8478, 0.7747], ["O", 0.2488, 0.862, 0.6572], ["Ho", 0.9308, 0.1414, 0.5145], ["O", 0.5416, 0.825, 0.8867], ["Ho", 0.9164, 0.5916, 0.4988], ["O", 0.6665, 0.2832, 0.443], ["Ho", 0.4256, 0.8971, 0.3392], ["Ho", 0.7907, 0.2248, 0.3882], ["Ho", 0.2592, 0.327, 0.8437], ["O", 0.1678, 0.756, 0.7652], ["O", 0.6023, 0.7936, 0.5466], ["O", 0.0376, 0.2787, 0.6845], ["Ho", 0.9287, 0.5238, 0.2656], ["Ho", 0.667, 0.9627, 0.6097], ["Ho", 0.3322, 0.5493, 0.2497], ["O", 0.2713, 0.6724, 0.8586], ["O", 0.377, 0.4951, 0.5129], ["O", 0.3349, 0.665, 0.4292], ["Ge", 0.2055, 0.0114, 0.8529], ["O", 0.9947, 0.9972, 0.5638], ["Ho", 0.3176, 0.2877, 0.5476], ["Ho", 0.4233, 0.9219, 0.8502], ["O", 0.4609, 0.3664, 0.3961], ["Ho", 0.2272, 0.9606, 0.7314], ["O", 0.669, 0.6265, 0.3486], ["Ho", 0.1538, 0.5619, 0.3587], ["O", 0.6729, 0.7739, 0.7794], ["O", 0.0746, 0.9248, 0.8036], ["O", 0.4297, 0.9602, 0.4245], ["O", 0.6037, 0.7154, 0.4413], ["O", 0.8752, 0.4299, 0.3464], ["O", 0.3823, 0.6818, 0.3188], ["Ho", 0.1755, 0.4419, 0.4714], ["Ho", 0.0465, 0.6988, 0.8413], ["Ho", 0.1028, 0.8903, 0.3384], ["O", 0.5063, 0.4256, 0.6947], ["O", 0.2337, 0.0842, 0.3903], ["Ho", 0.4676, 0.6677, 0.8192], ["Ho", 0.9782, 0.7516, 0.6241], ["Ho", 0.6767, 0.439, 0.374], ["O", 0.7849, 0.6514, 0.6831], ["O", 0.6983, 0.0693, 0.5062], ["O", 0.8674, 0.6438, 0.7861], ["Ho", 0.7036, 0.5362, 0.849], ["O", 0.0395, 0.9231, 0.6868], ["O", 0.6567, 0.9759, 0.3638], ["Ge", 0.9988, 0.2673, 0.755], ["Ho", 0.4459, 0.5573, 0.3788], ["Ho", 0.2968, 0.7127, 0.7059], ["O", 0.0875, 0.358, 0.549], ["O", 0.2263, 0.538, 0.6442], ["O", 0.8537, 0.4128, 0.5522], ["O", 0.8045, 0.6446, 0.5646], ["O", 0.907, 0.1575, 0.33], ["Ho", 0.0008, 0.0799, 0.6435], ["O", 0.0269, 0.2803, 0.8747], ["Ho", 0.5515, 0.8672, 0.47], ["Ho", 0.6071, 0.6016, 0.5158], ["O", 0.7136, 0.4872, 0.2635], ["O", 0.5204, 0.566, 0.6096], ["Ho", 0.9932, 0.393, 0.6161], ["O", 0.8652, 0.1481, 0.6011], ["O", 0.912, 0.0953, 0.7719], ["H", 0.2957, 0.9707, 0.2481], ["H", 0.6341, 0.4288, 0.2425], ["H", 0.5915, 0.7637, 0.2358], ["H", 0.0813, 0.12, 0.2728], ["H", 0.8781, 0.7878, 0.9126], ["H", 0.2651, 0.6467, 0.8969], ["H", 0.6346, 0.8927, 0.892], ["H", 0.0057, 0.1947, 0.8909]]}, "structure_after_r2scan": {"lattice_angstrom": [[11.424, 0.0, 0.0], [-5.712, 9.894, 0.0], [0.0, 0.0, 24.263]], "sites_fractional": [["W", 0.0802, 0.6188, 0.065], ["Se", 0.7454, 0.2848, 0.9958], ["Se", 0.7469, 0.287, 0.1336], ["W", 0.2455, 0.9523, 0.0645], ["Se", 0.9144, 0.62, 0.9963], ["Se", 0.9133, 0.6184, 0.1337], ["W", 0.0792, 0.1191, 0.0643], ["Se", 0.7473, 0.7872, 0.9959], ["Se", 0.746, 0.7841, 0.133], ["W", 0.2434, 0.4513, 0.0636], ["Se", 0.9116, 0.1176, 0.9957], ["Se", 0.9132, 0.1195, 0.1338], ["W", 0.4132, 0.7875, 0.0647], ["Se", 0.0779, 0.4525, 0.9947], ["Se", 0.0786, 0.4514, 0.1336], ["W", 0.4123, 0.2863, 0.0637], ["Se", 0.0788, 0.9518, 0.9956], ["Se", 0.0793, 0.953, 0.1336], ["W", 0.5797, 0.6188, 0.0639], ["Se", 0.2452, 0.2866, 0.995], ["Se", 0.2462, 0.2863, 0.1331], ["W", 0.746, 0.9526, 0.0655], ["Se", 0.4119, 0.62, 0.9953], ["Se", 0.4108, 0.6178, 0.1311], ["W", 0.579, 0.1189, 0.0655], ["Se", 0.2465, 0.7855, 0.9961], ["Se", 0.2464, 0.7863, 0.1341], ["W", 0.7464, 0.4531, 0.0645], ["Se", 0.4125, 0.1181, 0.9955], ["Se", 0.4119, 0.1205, 0.1334], ["W", 0.9137, 0.786, 0.0647], ["Se", 0.5806, 0.4528, 0.9949], ["Se", 0.5779, 0.4522, 0.1326], ["W", 0.913, 0.2855, 0.0644], ["Se", 0.5805, 0.9544, 0.9968], ["Se", 0.5793, 0.9525, 0.1348], ["O", 0.3896, 0.8208, 0.5335], ["Ge", 0.7972, 0.9895, 0.3231], ["Ho", 0.4065, 0.6559, 0.5797], ["Ho", 0.4467, 0.1741, 0.4393], ["O", 0.1357, 0.533, 0.2754], ["Ho", 0.7648, 0.7162, 0.2769], ["O", 0.499, 0.7891, 0.6514], ["O", 0.6549, 0.3826, 0.7808], ["O", 0.3854, 0.3936, 0.2827], ["O", 0.1779, 0.3711, 0.7809], ["Ho", 0.1136, 0.9928, 0.4893], ["O", 0.6728, 0.0786, 0.6942], ["O", 0.0347, 0.809, 0.4323], ["Ho", 0.6959, 0.9805, 0.7641], ["O", 0.1256, 0.8085, 0.5408], ["O", 0.2354, 0.4178, 0.3875], ["O", 0.332, 0.0999, 0.5208], ["O", 0.5637, 0.3684, 0.5465], ["Ho", 0.6066, 0.6826, 0.6896], ["O", 0.944, 0.0029, 0.447], ["O", 0.3422, 0.2705, 0.7624], ["O", 0.6464, 0.0826, 0.8286], ["Ho", 0.3696, 0.2213, 0.3212], ["O", 0.9872, 0.2807, 0.4407], ["Ho", 0.095, 0.1913, 0.3925], ["O", 0.0061, 0.5821, 0.6589], ["Ho", 0.3386, 0.9494, 0.577], ["O", 0.5632, 0.0982, 0.5996], ["O", 0.9646, 0.7152, 0.2955], ["Ho", 0.2515, 0.7898, 0.4585], ["O", 0.4998, 0.5007, 0.8495], ["Ho", 0.6759, 0.4891, 0.6179], ["Ho", 0.9018, 0.8497, 0.7471], ["O", 0.7809, 0.9044, 0.6804], ["O", 0.5653, 0.6626, 0.2341], ["O", 0.884, 0.8946, 0.3372], ["Ge", 0.5063, 0.3174, 0.7409], ["O", 0.313, 0.0005, 0.2871], ["O", 0.1412, 0.1093, 0.3106], ["O", 0.2158, 0.8848, 0.8863], ["O", 0.8953, 0.743, 0.8846], ["Ho", 0.2837, 0.3974, 0.6953], ["O", 0.4133, 0.5928, 0.7362], ["O", 0.3654, 0.0697, 0.8101], ["O", 0.1813, 0.2227, 0.4812], ["O", 0.2437, 0.243, 0.6315], ["Ho", 0.8042, 0.29, 0.8437], ["O", 0.5263, 0.1704, 0.351], ["O", 0.4705, 0.1637, 0.7033], ["Ge", 0.6089, 0.1717, 0.6663], ["O", 0.9076, 0.3482, 0.7642], ["O", 0.0954, 0.5785, 0.4536], ["Ho", 0.8272, 0.7893, 0.4149], ["O", 0.7358, 0.9123, 0.2606], ["Ho", 0.8618, 0.5041, 0.7239], ["O", 0.2416, 0.8016, 0.3655], ["O", 0.215, 0.1498, 0.8838], ["Ho", 0.6965, 0.2583, 0.5317], ["O", 0.7669, 0.5862, 0.4534], ["O", 0.7265, 0.3436, 0.6601], ["O", 0.8647, 0.497, 0.8625], ["O", 0.4777, 0.8397, 0.768], ["O", 0.2699, 0.8727, 0.6579], ["Ho", 0.9514, 0.1514, 0.5146], ["O", 0.5373, 0.8323, 0.8828], ["Ho", 0.9402, 0.6082, 0.4983], ["O", 0.6771, 0.2963, 0.4468], ["Ho", 0.4565, 0.957, 0.3465], ["Ho", 0.7994, 0.2177, 0.4006], ["Ho", 0.2962, 0.334, 0.8392], ["O", 0.2171, 0.7934, 0.7702], ["O", 0.6251, 0.8131, 0.5473], ["O", 0.0505, 0.2836, 0.6897], ["Ho", 0.9371, 0.5216, 0.2763], ["Ho", 0.6848, 0.9635, 0.6152], ["Ho", 0.3458, 0.5388, 0.2548], ["O", 0.2745, 0.6697, 0.8533], ["O", 0.4006, 0.5063, 0.5128], ["O", 0.3604, 0.6803, 0.4347], ["Ge", 0.2177, 0.0191, 0.8502], ["O", 0.0164, 0.0167, 0.5627], ["Ho", 0.3311, 0.2983, 0.5491], ["Ho", 0.4125, 0.9108, 0.8363], ["O", 0.4748, 0.3627, 0.3951], ["Ho", 0.2465, 0.9781, 0.7288], ["O", 0.6774, 0.6252, 0.3522], ["Ho", 0.1985, 0.5888, 0.3605], ["O", 0.6904, 0.7627, 0.7834], ["O", 0.0888, 0.9385, 0.7996], ["O", 0.4492, 0.9778, 0.4346], ["O", 0.6262, 0.7292, 0.4444], ["O", 0.8596, 0.4145, 0.3509], ["O", 0.3999, 0.6598, 0.3252], ["Ho", 0.1918, 0.4523, 0.4734], ["Ho", 0.0605, 0.7067, 0.8396], ["Ho", 0.1143, 0.8917, 0.3443], ["O", 0.5304, 0.4402, 0.6923], ["O", 0.243, 0.0826, 0.3982], ["Ho", 0.481, 0.672, 0.8187], ["Ho", 0.0001, 0.7571, 0.6242], ["Ho", 0.6936, 0.4471, 0.3824], ["O", 0.8049, 0.6582, 0.6806], ["O", 0.7322, 0.0994, 0.4905], ["O", 0.8991, 0.6662, 0.7797], ["Ho", 0.7287, 0.5713, 0.8396], ["O", 0.0581, 0.9346, 0.6823], ["O", 0.6652, 0.9798, 0.3693], ["Ge", 0.0073, 0.2674, 0.7623], ["Ho", 0.4662, 0.5671, 0.3882], ["Ho", 0.3165, 0.723, 0.7041], ["O", 0.1121, 0.3616, 0.5523], ["O", 0.2447, 0.5429, 0.6441], ["O", 0.8816, 0.4271, 0.5522], ["O", 0.8277, 0.6555, 0.5647], ["O", 0.9152, 0.1581, 0.3377], ["Ho", 0.0232, 0.0951, 0.6423], ["O", 0.9807, 0.2685, 0.8599], ["Ho", 0.5713, 0.8804, 0.4698], ["Ho", 0.6308, 0.6197, 0.5182], ["O", 0.7357, 0.5032, 0.2547], ["O", 0.5492, 0.5844, 0.6078], ["Ho", 0.0139, 0.3986, 0.6173], ["O", 0.876, 0.1555, 0.6004], ["O", 0.9228, 0.09, 0.7707], ["H", 0.289, 0.9697, 0.2497], ["H", 0.6483, 0.4444, 0.2389], ["H", 0.5943, 0.7589, 0.2375], ["H", 0.0914, 0.1166, 0.28], ["H", 0.9125, 0.8332, 0.891], ["H", 0.2789, 0.6534, 0.8922], ["H", 0.6226, 0.9153, 0.886], ["H", 0.9683, 0.1802, 0.8691]]}, "definitions": "The barrier for holes is the channel's valence edge less the insulator's, and that for electrons is the insulator's conduction edge less the channel's. By our own rule, the glass's valence edge passes over one filled level for every 20 anions, which in oxides usually puts it 0.2 to 0.7 eV under the highest, and with nitrogen can put it further. Its conduction edge passes over up to as many empty levels that are spread over fewer than ten atoms.", "run_times": ["r²SCAN and HSE06 on the channel in our DFT code, 2 runs (3 to 12 atoms): 24 to 45 s each on 16 vCPUs (AMD EPYC, Intel Xeon).", "melt, quench and vibrations of the glass with PET-MAD, 6 runs (102 atoms): 1,863 to 2,447 s each on 4 vCPUs (AMD EPYC).", "r²SCAN relaxation of the glass in our DFT code, 6 runs (102 atoms): 233 to 535 s each on 16 vCPUs (AMD EPYC, Intel Xeon).", "levels of the glass in our DFT code, once with HSE06 and twice with dielectric-dependent PBE0, 6 runs (102 atoms): 219 to 376 s each on 16 vCPUs (AMD EPYC).", "melt and quench of the film with PET-MAD, 16 runs (132 atoms): 800 to 4,768 s each on 4 vCPUs (AMD EPYC, Intel Xeon).", "relaxation of the sheet on the film with PET-MAD and D3, 16 runs (168 atoms): 391 to 791 s each on 4 vCPUs (AMD EPYC).", "r²SCAN+rVV10 relaxation of the stack in our DFT code, 16 runs (168 atoms): 92 to 549 s each on 16 vCPUs (AMD EPYC, Intel Xeon)."]}